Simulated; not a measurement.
{"formula": "Sr4N2Te", "space_group": "Cmcm", "property": "relaxed structure and formation energy", "method": {"name": "r²SCAN+rVV10", "program": "dft"}, "notes": ["A learned potential took the relaxation's first steps, and DFT finished it. No distortion of lower symmetry was looked for, except any that an order of spins or orbitals brings, so the crystal may be unstable against one.", "The values with spin–orbit coupling rest on a further run, with no atom moved. All the others leave it out.", "The hull is built from a list of measured and predicted phases of these elements, in the same method. Most of those were relaxed by a learned potential and then loosely by DFT, which in a few left the potential's cell as it was.", "A label such as Sr1 counts that element's sites, in the structure's order.", "Our list of phases has no other structure of this formula, so none was compared.", "Without spin–orbit coupling, a narrow gap in r²SCAN+rVV10 of a compound of Sb, Te, Hg or Tl can be too wide as well as too narrow."], "caution": "Some of these results are doubtful; see the notes after them.", "structure": {"cell": {"a": 4.074, "b": 13.152, "c": 13.29}, "sites": [["Sr", "4a", 0, 0, 0], ["Sr", "4c", 0, 0.4219, 0.25], ["Sr", "8f", 0, 0.2624, 0.5972], ["N", "8f", 0, 0.3601, 0.0665], ["Te", "4c", 0, 0.1086, 0.25]], "relaxed_in": "r²SCAN+rVV10", "before_relaxation": {"source": "a calculated one from the Alexandria database", "space_group": "Cmcm", "cell": {"a": 4.109, "b": 13.341, "c": 13.402}, "sites": [["Sr", "4a", 0, 0, 0], ["Sr", "4c", 0, 0.4226, 0.25], ["Sr", "8f", 0, 0.2626, 0.5975], ["N", "8f", 0, 0.3595, 0.0665], ["Te", "4c", 0, 0.1077, 0.25]]}}, "values": {"formation_energy_eV_per_atom": -1.062, "energy_above_hull_meV_per_atom": 82, "cohesive_energy_eV_per_atom": 3.9, "band_gap_eV": 0.57, "gap_is_direct": false, "least_direct_gap_eV": 0.78, "density_g_per_cm3": 4.72, "volume_Å3_per_atom": 25.43, "magnetic_order": "none", "formation_energy_with_spin_orbit_eV_per_atom": -1.06, "band_gap_with_spin_orbit_eV": 0.56, "least_direct_gap_with_spin_orbit_eV": 0.78, "dimensions_of_bonding": 3, "is_polar": false, "nearest_neighbours_Å": {"Sr–N": 2.53, "Sr–Te": 3.19}, "neighbours": {"Sr1": "4 N at 2.88 Å and 2 Te at 3.62 Å [SrN₄Te₂ octahedron]", "Sr2": "2 N at 2.57 Å (143° apart) and 2 Te at 3.19 Å [SrN₂Te₂, with angles of 79, 104 and 143°; 1 more Te at 4.12 Å]", "Sr3": "3 N (1 at 2.53 and 2 at 2.63 Å), 2 Sr at 3.31 Å and 2 Te at 3.34 Å", "N": "6 Sr at 2.53 to 2.88 Å", "Te": "8 Sr (2 at 3.19, 4 at 3.34 and 2 at 3.62 Å)"}, "lowest_mixture_of_other_formulas": [{"formula": "Sr6N2Te3", "space_group": "R-3c", "share_of_atoms": 0.524, "formation_energy_eV_per_atom": -1.521, "structure_is_by_analogy": true}, {"formula": "Sr2N", "space_group": "R-3m", "share_of_atoms": 0.286, "formation_energy_eV_per_atom": -0.724, "structure_is_from": "the Materials Project"}, {"formula": "SrN", "space_group": "C2/m", "share_of_atoms": 0.191, "formation_energy_eV_per_atom": -0.737, "structure_is_from": "the Materials Project"}], "energy_above_that_mixture_meV_per_atom": 82}, "notes_on_the_results": {"notes": ["With a gap as narrow as this crystal's, r²SCAN+rVV10 can put the wrong valley lowest, as it does in Ge.", "Through its 4 N and 2 Te, Sr1 shares edges with 12 Sr, and corners with 10 Sr (Sr–N/Te–Sr 133 to 170°). Through its 2 N and 2 Te, Sr2 shares edges with 6 Sr, and corners with 12 Sr (Sr–N/Te–Sr 79 to 168°). Through its 3 N and 2 Te, Sr3 shares edges with 9 Sr, and corners with 11 Sr (Sr–N/Te–Sr 93 to 170°).", "The formation energy is relative to fcc Sr (ferromagnetic in r²SCAN+rVV10, unlike the real metal; the moments lower that metal by about 8 meV per Sr atom), N₂ molecules and trigonal Te.", "No moments survive from a start with parallel spins.", "The band gap is indirect, from the zone-boundary point k = (0, 1, 0) to Γ. The least direct gap lies at Γ. Here k is in the reciprocal axes of the conventional cell."], "on_the_method": {"known_error": "On compounds with a large volume per atom in our tests, it missed measured formation enthalpies by 0.06 eV per atom and volumes by 1.7% on average. Its competing phases and elements may have used any of our builds. Put on one zero, their energies agreed within 0.13 meV per atom in nine of ten, but about one magnetic run in fifty ended in another state."}}, "run_times": {"relaxation_and_ground_state": ["The learned potential PET-MAD, first guess at the structure, which DFT may not use (14 atoms): 11 s on 4 vCPUs (AMD EPYC).", "r²SCAN+rVV10 single point, 3 runs (14 atoms): from 13 s (40 k-points) to 22 s (108 k-points) on 4 vCPUs (AMD EPYC), summing to 55 s.", "r²SCAN+rVV10 relaxation (14 atoms, 80 k-points, 5 steps): 16 s on 16 vCPUs (AMD EPYC).", "r²SCAN+rVV10 single point with band energies (14 atoms, 80 k-points, bands at 85 k-points): 15 s on 16 vCPUs (AMD EPYC).", "r²SCAN+rVV10 single point with band energies (14 atoms, 80 k-points, bands at 8 k-points): 17 s on 4 vCPUs (AMD EPYC).", "r²SCAN+rVV10+SOC single point with band energies (14 atoms, 40 k-points, bands at 10 k-points): 13 s on 16 vCPUs (AMD EPYC).", "Together these used 17 vCPU-minutes."]}}